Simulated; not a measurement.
{"formula": "C8H8Br2N2O3", "space_group": "Cc", "property": "effective masses", "method": {"name": "r²SCAN+rVV10 without spin–orbit coupling or phonons, as the bare bands' conductivity masses, averaged over each edge's carriers at 300 K", "program": "The DFT code and BoltzTraP2 26.3.1"}, "notes": ["A carrier's mass is the harmonic mean over directions.", "The distance to the next band is the least at one k-point, among the states within 0.1 eV of the edge.", "Values are capped at 50 mₑ. A heavier mass is only rough, and the interpolation's noise can make it far too light.", "Coordinates of k are in the reciprocal axes of the conventional cell.", "The remaining notes are on the crystal's structure and ground state.", "In a crystal of molecules, the gap in r²SCAN+rVV10 was typically 35 to 45% narrower than by G₀W₀ in our tests."], "structure": {"cell": {"a": 6.517, "b": 15.88, "c": 9.658, "beta": 92.55}, "sites": [["C", "4a", 0, 0.0317, 0], ["C", "4a", 0.0797, 0.1489, 0.1498], ["C", "4a", 0.1235, 0.194, 0.9117], ["C", "4a", 0.1845, 0.2807, 0.8939], ["C", "4a", 0.231, 0.0552, 0.9938], ["C", "4a", 0.2375, 0.1476, 0.0365], ["C", "4a", 0.3943, 0.3195, 0.4434], ["C", "4a", 0.4024, 0.3861, 0.5568], ["H", "4a", 0.0485, 0.2111, 0.1911], ["H", "4a", 0.1215, 0.1064, 0.235], ["H", "4a", 0.1532, 0.162, 0.814], ["H", "4a", 0.2882, 0.0425, 0.8919], ["H", "4a", 0.2555, 0.3965, 0.603], ["H", "4a", 0.3421, 0.4566, 0.8741], ["H", "4a", 0.3894, 0.1731, 0.0611], ["H", "4a", 0.4764, 0.4819, 0.0759], ["O", "4a", 0.0868, 0.3653, 0.3345], ["O", "4a", 0.3327, 0.3317, 0.2015], ["O", "4a", 0.4216, 0.4915, 0.3675], ["N", "4a", 0.2372, 0.3491, 0.8774], ["N", "4a", 0.261, 0.3421, 0.3144], ["Br", "4a", 0.2629, 0.2166, 0.5087], ["Br", "4a", 0.4072, 0.0129, 0.6202]], "relaxed_in": "r²SCAN+rVV10", "starting_structure": "a measured one from the Crystallography Open Database"}, "values": {"electron_mass_mₑ": 14, "electron_masses_by_direction_mₑ": {"at 9° from [10−1]": 6.1, "at 13° from [101]": 26, "along b": "over 50"}, "electron_density_of_states_mass_mₑ": 12, "effective_density_of_conduction_states_at_300_K_per_cm3": 1.1e+21, "conduction_bottom_at": "zone-boundary point k = (0.5, 0.5, −0.5)", "distance_to_the_next_conduction_band_eV": 0.0, "hole_mass_mₑ": 8.5, "hole_masses_by_direction_mₑ": {"along b": 5.8, "normal to the bc plane": 6.4, "along c": 50}, "hole_density_of_states_mass_mₑ": 9.7, "effective_density_of_valence_states_at_300_K_per_cm3": 7.6e+20, "valence_top_at": "zone-boundary point k = (0.5, 0.5, 0)", "distance_to_the_next_valence_band_eV": 0.0}, "ground_state": {"method": "r²SCAN+rVV10", "program": "dft", "energy_above_hull_meV_per_atom": 472, "magnetic_order": "none"}, "notes_on_the_results": {"notes": ["Electrons, whose edge lies at the zone-boundary point k = (0.5, 0.5, −0.5): 6.09 mₑ at 9° from [10−1], 25.6 at 13° from [101] and 56 along b, with a harmonic mean of 13.6. Their density-of-states mass, with all bands and valleys, is 12.4 mₑ. At the edge's own wavevector, the next band lies 0.13 eV higher. Among the states within 0.1 eV of the edge, that vertical distance falls to zero."], "on_the_method": {"known_error": "We have no test on crystals of molecules or on bands as narrow as its electrons' and holes', whose masses depend strongly on the functional, and whose real carriers often hop as small polarons."}}, "run_times": {"this_property": ["r²SCAN+rVV10 single point with band energies, 5 runs (46 atoms, 24 k-points): from 18 s (bands at 39 k-points) to 67 s (bands at 320 k-points) on 16 vCPUs, summing to 4.1 min.", "BoltzTraP2, band interpolation and Boltzmann transport (46 atoms, 6 bands, 361 irreducible k-points): 4 s on 4 vCPUs (AMD EPYC).", "Together these used 65 vCPU-minutes."]}}